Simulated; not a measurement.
{"formula": "NaSn2", "space_group": "C2/m", "property": "refractive index and optical absorption", "method": {"name": "r²SCAN by independent particles, moved to HSE06's gap, without excitons, local fields, phonons or spin–orbit coupling", "program": "dft", "known_error": "In our tests on 54 crystals with direct gaps over 1.2 eV, it missed the refractive index measured below the gap by 3% on average, while Abbe numbers were about a quarter too high, and absorption near the edge was often only half the measured."}, "notes": ["Coordinates of k are in the reciprocal axes of the conventional cell."], "caution": "The crystal's structure or ground state is in some doubt; see the notes after the results.", "structure": {"cell": {"a": 13.569, "b": 6.935, "c": 15.448, "beta": 102.61}, "sites": [["Na", "4g", 0, 0.2503, 0], ["Na", "4i", 0.1233, 0, 0.4366], ["Na", "4i", 0.2283, 0, 0.9113], ["Na", "4i", 0.415, 0, 0.583], ["Sn", "4i", 0.1735, 0, 0.1149], ["Sn", "4i", 0.3841, 0, 0.1157], ["Sn", "8j", 0.0448, 0.2136, 0.7468], ["Sn", "8j", 0.1534, 0.2855, 0.6064], ["Sn", "8j", 0.1695, 0.2843, 0.2528]], "relaxed_in": "r²SCAN", "starting_structure": "a measured one from the Crystallography Open Database"}, "values": {"refractive_index_at_long_wavelengths": 5.48, "electronic_permittivity": 30.0, "refractive_index_at_589_nm": 4.05, "refractive_index_at_589_nm_by_polarisation": {"along b": 3.39, "at 5° from a": 4.6, "nearly perpendicular to the ab plane": 4.27}, "birefringence_at_long_wavelengths": 2.322, "birefringence_at_589_nm": 1.214, "abbe_number": null, "onset_of_direct_absorption_at_1_per_μm_eV": 0.5, "onset_above_band_gap_eV": 0.35, "onset_of_direct_absorption_at_10_per_μm_eV": 0.73, "direct_absorption_at_589_nm_per_μm": 73, "efficiency_of_an_ideal_solar_cell_0.5_μm_thick_by_direct_absorption_percent": 0.5}, "ground_state": {"method": "r²SCAN", "program": "dft", "energy_above_hull_meV_per_atom": 12, "magnetic_order": "none"}, "notes_on_the_results": {"notes": ["Every transition is moved up by 0.09 eV, which makes the least direct gap 0.45 eV, as in HSE06. The band gap in HSE06 is 0.15 eV, and without phonons nothing is absorbed between the two.", "The transition across r²SCAN's least direct gap, at a point near k = (0.21, 0.34, −0.3), is weak: its Kane energy 2|p|²/m is 0.36 eV, as a mean over polarisations. The first transition at that point whose mean Kane energy is 1 eV or more lies 0.19 eV higher.", "Some polarisation reaches 1 per μm at 0.48 eV, and at 0.67 eV all of them do, a spread of 0.19 eV. The first polarisation lies along b and the last at 13° from a, 90° apart.", "Up to 7 eV, the mean ε₂, smoothed by 0.1 eV, has peaks of 24 at 0.9 eV and 32 at 1.8 eV.", "Light of 589 nm lies above the direct gap, so the index there is the real part of a complex one, which we haven't tested and which can change fast with the wavelength. The mean index doesn't rise from 656 nm to 486, where it is 4.56 and 3.34, so it has no Abbe number.", "Sunlight (AM1.5G) offers 69.0 mA/cm² above the band gap of 0.15 eV, of which a film 500 nm thick on a mirror, with no reflection at its front, absorbs 66.3 by direct transitions. With only the radiative loss of a perfect absorber with that gap, a film's efficiency would be 0.5%.", "The onsets share the error of HSE06's gap. In our tests on 27 semiconductors to which it gave under 1 eV, HSE06 missed the measured gap by 0.2 eV on average.", "The remaining notes are on the crystal's structure and ground state.", "The ground state's band edges weren't searched for again with spin–orbit coupling, so its gap with that may be too wide.", "In r²SCAN, a gap as narrow as this crystal's is often half the real one, or less."]}, "run_times": {"this_property": ["HSE06 single point with band energies, 3 runs (24 atoms, 15 k-points): from 60 s (bands at 14 k-points) to 71 s (bands at 11 k-points) on 32 vCPUs (Intel Xeon), summing to 3.2 min.", "r²SCAN single point with independent-particle optics (24 atoms, 50 k-points, 273 bands, k·p interpolation between the k-points): 98 s on 16 vCPUs (Intel Xeon).", "r²SCAN single point with independent-particle optics (24 atoms, 50 k-points, 1 k-point for the optics, 31 empty bands): 47 s on 16 vCPUs (Intel Xeon).", "Together these used 2.4 vCPU-hours."]}}